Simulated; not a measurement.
{"formula": "La2CuAu", "space_group": "Pmc2_1", "property": "optical response and colour of a metal", "method": {"name": "r²SCAN", "program": "dft", "known_error": "In our tests on 21 metals, its reflectance near 633 nm missed the measured one by 4 percentage points in the median, but by 19 to 28 in copper, TiN and AuAl₂, and in an earlier test by 38 in VN."}, "notes": ["The spectrum is that of independent particles, without local fields or spin–orbit coupling. The free electrons' damping isn't calculated, but taken as 0.1 eV. The transitions between bands are smeared by 0.1 eV, and their lifetimes, which would smooth peaks and dips, are left out.", "A reflectance is a flat surface's at normal incidence, and the colour is that of its mirror reflection in daylight. They and ε are means over polarisations. The film is free-standing and has that mean ε, and the sunlight is AM1.5G. The sphere is far smaller than the wavelength, and a value for a range is a mean over photon energy.", "r²SCAN puts the filled d bands of Cu and Au too high, so any transitions from them begin too low, in a true metal by some tenths of an eV. r²SCAN misplaces the f levels of La, so the transitions from or to them are unreliable.", "The lowest plasmon is taken as the first energy at which ε₁ rises through zero with an ε₂ under 2, or under 5 if that zero is sharp. The strongest peak of energy loss can lie far higher. Over 8 eV ε₁ often grazes zero, so the plasmon can be many eV wide, and another zero could have counted. Its energy hasn't been tested against measurement."], "values": {"unscreened_plasma_energy_of_free_electrons_eV": 2.49, "least_unscreened_plasma_energy_over_polarisations_eV": 2.22, "polarisation_of_plasmon_and_onset": "along c", "lowest_plasmon_eV": 11.2, "interband_onset_eV": null, "reflectance_percent": {"450 nm": 46, "550 nm": 57, "633 nm": 63, "650 nm": 64}, "permittivity_at_633_nm": {"ε1": -8.7, "ε2": 13}, "interband_ε2": {"0.5 eV": 71, "0.75 eV": 62, "1 eV": 48, "1.25 eV": 38, "1.5 eV": 26, "2 eV": 13, "3 eV": 7.0, "5 eV": 5.5}, "plasmonic_quality_−ε1/ε2_at_633_nm": 0.65, "colour_CIELAB": {"L*": 80, "a*": 2, "b*": 11, "C*": 12}, "sunlight_absorbed_by_an_opaque_piece_percent": 38, "daylight_through_a_10_nm_film_percent": 37, "width_of_hyperbolic_range_eV": 0.0, "absorption_of_a_small_sphere_in_water_um2_per_um3": {"400 to 700 nm": 26, "700 to 1350 nm": 4.6}, "mean_interband_ε2_from_800_to_2500_nm": 48}, "structure": {"cell": {"a": 4.749, "b": 5.804, "c": 7.658}, "sites": [["La", "2a", 0, 0.128, 0], ["La", "2b", 0.5, 0.3806, 0.3667], ["Cu", "2a", 0, 0.3726, 0.6447], ["Au", "2b", 0.5, 0.1208, 0.7182]], "relaxed_in": "r²SCAN", "starting_structure": "a calculated one from the Open Quantum Materials Database"}, "ground_state": {"method": "r²SCAN", "program": "dft", "energy_above_hull_meV_per_atom": 12, "magnetic_order": "none"}, "notes_on_the_results": {"notes": ["The free electrons' plasma energy is 2.49 eV (2.2 along a, 2.6 along b and 2.7 along c). The plasmon is given for light polarised along c, where the crystal conducts best. That polarisation's ε₁ first rises through zero at 0.51 eV, but with an ε₂ of 63 that is too damped to count as a plasmon. The lowest zero that is sharp, or has little loss, is the plasmon at 11.20 eV.", "Up to 8 eV, the mean ε₂ of the transitions between bands has local peaks of 9.9 at 3.7 eV and 6.0 at 5.3 eV. For light polarised along c, the ε₂ of the transitions between bands is already over 1 at 0.3 eV, the lowest energy that is looked at, so no onset is given. A clear window, in which it stays under 1 just above the plasmon, is looked for only where the plasmon lies under 5 eV.", "At 633 nm, by axis, ε is −4.4 + 13i along a, −9.3 + 16i along b and −12 + 12i along c. Depending on the polarisation, it reflects 54% along a, 64% along b and 71% along c, a contrast of 16 points by the unrounded values.", "Between 0.5 and 5 eV, a small sphere of it in water absorbs with its most prominent peak at 4.56 eV, where its cross-section for each volume is 79 μm² per μm³ and ε is −2.8 + 4.7i for the polarisation that absorbs most. The sphere's plasmon needs ε₁ near −3.5 and a small ε₂.", "From 2.84 eV to 3.87 eV, ε₁ is negative for one polarisation and positive for another, and that is the widest of several such stretches. But to count as hyperbolic it has to be larger in size than ε₂ in both, and no such range is 0.05 eV wide. Within that stretch it comes nearest at 3.13 eV, where ε is 3.2 + 6.5i along a, −3.6 + 7.3i along b and −0.20 + 7.4i along c."]}, "run_times": {"this_property": ["r²SCAN single point with independent-particle optics (8 atoms, 280 k-points, 140-point k-mesh for the optics, 168 bands, k·p interpolation between the k-points): 2.6 min on 4 vCPUs (AMD EPYC)."]}}